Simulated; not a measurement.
{"formula": "CsCuVCl6", "space_group": "C2", "property": "magnetic ordering temperature, exchange couplings and magnons", "method": {"name": "r²SCAN+U+rVV10 (U = 1 eV on V) fit to collinear orders' energies, with a classical Monte Carlo", "program": "The DFT code and UppASD 6.0.2", "known_error": "On oxides and fluorides with a U it was mostly too low, and came within a quarter of the measured ordering temperature for 7 of 9 in our first test but only 1 of 11 in a second, where it gave 0.1 to 2 times the measured one, and it was far too high for a ferromagnetic iodide."}, "notes": ["These values belong to the calculated collinear order, which may well not be the real one, and another order would have others.", "The couplings are from the energies of collinear orders, with the relaxed crystal held. 16 runs were made, in cells of up to 18 atoms. The k-meshes have 36 to 80 points.", "This fit gave KCuF₃ five times its measured temperature, so with spins on Cu its temperatures may be far too high.", "The Curie–Weiss temperature is much rougher than an ordering temperature, and can have the wrong sign where couplings compete.", "A coupling's neighbours are the number of such pairs that an atom of its first site has, on average.", "With a U the couplings and magnons may still be too strong. Classical spins order too low, which can hide that in the temperature.", "The remaining notes are on the crystal's structure and ground state.", "r²SCAN binds monovalent Cu in halides too weakly against divalent Cu and the metal, by 0.3 to 0.5 eV for each Cu atom in our tests against measurement. So it makes the real CuCl, CuBr and CuI unstable, and halides with less Cu too stable.", "r²SCAN+U+rVV10 can choose the wrong magnetic order, or give one to a crystal that really has none.", "With a U, an order of the d orbitals can distort a crystal far more than it really does."], "caution": "Some of these results are doubtful; see the notes after them.", "values": {"curie_temperature_K": 13, "mean_field_temperature_K": 84, "curie_weiss_temperature_K": -63, "model_keeps_the_order": true, "magnon_bandwidth_meV": 43, "mean_spins_with_what_they_induce_μB": {"Cu": 1.0, "V": 2.0}, "chief_couplings": [{"pair": "Cu–V", "distance_Å": 3.59, "neighbours": 1, "spins": "opposed", "J_meV": 0.14}, {"pair": "Cu–V", "distance_Å": 3.65, "neighbours": 2, "spins": "opposed", "J_meV": -10.7}, {"pair": "Cu–Cu", "distance_Å": 6.14, "neighbours": 4, "spins": "parallel", "J_meV": 0.06}, {"pair": "V–V", "distance_Å": 6.14, "neighbours": 4, "spins": "parallel", "J_meV": 0.33}, {"pair": "V–V", "distance_Å": 6.56, "neighbours": 2, "spins": "parallel", "J_meV": -0.3}]}, "structure": {"cell": {"a": 6.557, "b": 10.383, "c": 7.722, "beta": 94.58}, "sites": [["Cs", "2a", 0, 0, 0], ["Cu", "2b", 0, 0.7063, 0.5], ["V", "2b", 0, 0.3609, 0.5], ["Cl", "4c", 0.1254, 0.5434, 0.6781], ["Cl", "4c", 0.1633, 0.2264, 0.7035], ["Cl", "4c", 0.1913, 0.8582, 0.6545]], "relaxed_in": "r²SCAN+U+rVV10 (U = 1 eV on V)", "starting_structure": "a calculated one from the Alexandria database"}, "ground_state": {"method": "r²SCAN+U+rVV10", "program": "dft", "energy_above_hull_meV_per_atom": 50, "magnetic_order": "ferrimagnetic", "kind_of_order_is_decided_in_this_method": false}, "notes_on_the_results": {"notes": ["They are fitted to E = −Σ J e·e over pairs of unit vectors, so a positive J favours parallel spins. There are 8 couplings, out to 7.7 Å, which take in those of longer bonds. Of the couplings, 3 are too small to tell from none, and taken as none. The fit has no separate term for one bond within that reach, at 7.47 Å, so its coupling is either missing or taken in by others. The fit misses the energies by 0.03 meV per spin, where those energies span 22 meV per spin.", "All of one atom's couplings add up to: Cu +21.5, V +22.0 meV. In such a sum each counts as positive where it favours this order. In the model, parallel spins lie 21 meV per spin above this order, with the structure held.", "In the model this order is stable against every small turn, so no spiral, canting or other order lies lower.", "In one direction its order has next to no stiffness, since its layers or chains are hardly coupled or since couplings cancel, and a lone layer or chain of such spins never quite orders. So the Monte Carlo's figure is only an estimate: the temperature at which the order spreads across the finite sample that was simulated, or across one of its layers. Whether and where the real crystal orders would depend on its anisotropy and on quantum fluctuations, which are left out. In a ferrimagnet the Curie–Weiss temperature describes only the susceptibility far above the transition, and says little about the transition itself.", "The magnons are from linear spin-wave theory without anisotropy, and some spins twist almost freely, at least in one direction, so no stiffness is given for the long waves.", "With the same couplings, quantum spins that all had one S would have mean-field and Curie–Weiss temperatures (S + 1)/S times as large as these classical ones. But the model's moments differ in size, and if the real spins do too, no such factor holds.", "The remaining notes are on the crystal's structure and ground state.", "The crystal's relaxation began in space group P312 with 9 atoms in the primitive cell, and didn't keep that symmetry.", "The magnetic order is undecided, since the lowest states are too close to rank with confidence.", "The crystal has moments on Cu, which has no U, and in our tests on such compounds the gap in r²SCAN+U+rVV10 was typically a third of HSE06's."]}, "run_times": {"this_property": ["r²SCAN+U+rVV10 single point, 16 runs (spin-polarised): from 16 s (9 atoms, 80 k-points) to 64 s (18 atoms, 40 k-points) on 16 vCPUs (Intel Xeon), summing to 9.3 min.", "UppASD, classical Heisenberg Monte Carlo temperature scan with the model's ground state and spin waves (2 spins and 8 couplings per cell, supercells of some thousands of spins): 22 s on 16 vCPUs (AMD EPYC).", "Together these used 2.6 vCPU-hours."]}}